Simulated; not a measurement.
{"formula": "BaAu3In", "space_group": "Cmcm", "property": "plasma frequency and Fermi velocity", "method": {"name": "r²SCAN", "program": "The DFT code and BoltzTraP2 26.3.1", "known_error": "In our tests on 28 metals, its plasma frequencies missed the measured ones by 13% in the median and were mostly too high, most of all in the magnets Fe and FeSn, at 1.7 and 2.6 times the measured."}, "notes": ["BoltzTraP2 interpolated the bands from 1076 irreducible k-points. The sums over the Fermi surface are at 300 K, without spin–orbit coupling. The plasma frequency is Drude's, unscreened. All electrons are taken to have one mean free path λ, which isn't calculated. Correlations that make electrons heavier are left out."], "structure": {"cell": {"a": 4.119, "b": 27.226, "c": 4.584}, "sites": [["Ba", "4c", 0, 0.0796, 0.25], ["Au", "4c", 0, 0.368, 0.25], ["Au", "4c", 0, 0.4707, 0.25], ["Au", "4c", 0, 0.6948, 0.25], ["In", "4c", 0, 0.7949, 0.25]], "relaxed_in": "r²SCAN", "starting_structure": "a calculated one from the Alexandria database"}, "values": {"plasma_frequency_eV": 3.75, "rms_fermi_velocity_1e5_m_per_s": 6.18, "resistivity_times_mean_free_path_1e-16_ohm_m2": 24.5, "lowest_plasma_frequency_eV": 3.13, "highest_plasma_frequency_eV": 4.29, "resistivity_times_mean_free_path_along_best_axis_1e-16_ohm_m2": 18.7, "resistivity_times_mean_free_path_along_worst_axis_1e-16_ohm_m2": 34.8}, "ground_state": {"method": "r²SCAN", "program": "dft", "energy_above_hull_meV_per_atom": 50, "magnetic_order": "none"}, "notes_on_the_results": {"notes": ["The plasma frequency is 4.29 eV along c, 3.73 along a and 3.13 along b, with a root mean square of 3.75. On their own k-mesh, these sums have 0.36 states per eV and atom at the Fermi level.", "The resistivity times λ is 18.7 × 10⁻¹⁶ Ω m² along c, 24.9 along a and 34.8 along b, with a harmonic mean of 24.5."]}, "run_times": {"this_property": ["r²SCAN single point with band energies, 8 runs (10 atoms, 200 k-points): from 16 s (bands at 81 k-points) to 43 s (bands at 538 k-points) on 16 vCPUs (AMD EPYC), summing to 3.8 min.", "BoltzTraP2, band interpolation and Boltzmann transport, 4 runs (10 atoms, 9 bands): from 9 s (81 irreducible k-points) to 17 s (1,076 irreducible k-points) on 4 vCPUs (AMD EPYC), summing to 50 s.", "Together these used 65 vCPU-minutes."]}}